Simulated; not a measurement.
{"formula": "PaOI", "space_group": "R-3m", "property": "band gap", "method": {"name": "HSE06, without phonons or spin–orbit coupling", "program": "dft", "known_error": "We have no test on such magnets, and in our tests on four magnetic dioxides of actinides HSE06 missed the measured gap by 0.3 eV on average."}, "notes": ["Whether the gap is direct is judged in the zone of the magnetic cell, which is 4 times as large as the crystal's primitive cell and folds its bands.", "Spin–orbit coupling, which is left out, splits a partly filled f shell, and may change this gap markedly.", "The remaining notes are on the crystal's structure and ground state.", "Few compounds of Pa have been made, so a missing competing phase is likelier than usual.", "A partly filled 5f shell has several states in r²SCAN, and a calculation can end in one that is up to 0.1 eV per atom above the lowest, with another gap and another ranking of the magnetic orders.", "r²SCAN puts the filled 5f levels of protactinium too high and the empty ones too low, so the real gap may be much wider than r²SCAN's, as it was by 1.5 to 2 eV in our tests of three dioxides.", "r²SCAN+rVV10 can choose the wrong magnetic order, or give one to a crystal that really has none."], "caution": "Some of these results are doubtful; see the notes after them.", "values": {"band_gap_eV": 0.74, "gap_type": "indirect", "least_direct_gap_eV": 0.8, "band_gap_with_spin_orbit_eV": null, "sizes_of_the_largest_moments_within_atomic_spheres_μB": {"Pa": 0.82}}, "structure": {"cell": {"a": 3.97, "c": 32.462}, "sites": [["Pa", "6c", 0, 0, 0.2082], ["O", "6c", 0, 0, 0.1348], ["I", "6c", 0, 0, 0.3871]], "relaxed_in": "r²SCAN+rVV10", "starting_structure": "a calculated one from the Alexandria database"}, "ground_state": {"method": "r²SCAN+rVV10", "program": "dft", "energy_above_hull_meV_per_atom": 16, "band_gap_eV": 0.29, "band_gap_with_spin_orbit_eV": 0.23, "magnetic_order": "antiferromagnetic"}, "notes_on_the_results": {"notes": ["HSE06's state is the lower of two that were found with the d or f orbitals filled differently, by 5 meV per atom.", "HSE06 with spin–orbit coupling isn't set up here for magnets. The change that the coupling makes in r²SCAN+rVV10 would leave a gap of 0.68 eV, but what it does to this partly filled shell there needn't hold in HSE06.", "The remaining notes are on the crystal's structure and ground state.", "The ground state's moments on protactinium are the spins alone, without the orbital moments that spin–orbit coupling brings. The real moments on protactinium, and their order, may be quite different, or they may vanish.", "In its magnetic order, a distortion strains the crystal by up to 0.3% and shifts atoms by up to 0.07 Å, which is averaged out in the structure that is given.", "The ground state's band edges weren't searched for again with spin–orbit coupling, so its gap with that may be too wide."]}, "run_times": {"this_property": ["HSE06 single point with band energies, 3 runs (24 atoms, 20 k-points, bands at 8 k-points, spin-polarised): 33 min to 1.8 h each on 32 vCPUs (AMD EPYC), summing to 3.9 h.", "PBEsol+U single point, 2 runs (24 atoms, 12 k-points, spin-polarised): 93 s to 10 min each on 4 vCPUs (Intel Xeon).", "PBEsol+U search for the lowest filling of the orbitals (24 atoms, 12 k-points, spin-polarised, light settings): 6.1 min on 16 vCPUs (AMD EPYC).", "Together these used 128 vCPU-hours."]}}